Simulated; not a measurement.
{"formula": "Mg2IrZn2", "space_group": "C2/c", "property": "optical response and colour of a metal", "method": {"name": "r²SCAN", "program": "dft", "known_error": "In our tests on 21 metals, its reflectance near 633 nm missed the measured one by 4 percentage points in the median, but by 19 to 28 in copper, TiN and AuAl₂, and in an earlier test by 38 in VN."}, "notes": ["The spectrum is that of independent particles, without local fields or spin–orbit coupling. The free electrons' damping isn't calculated, but taken as 0.1 eV. The transitions between bands are smeared by 0.1 eV, and their lifetimes, which would smooth peaks and dips, are left out.", "A reflectance is a flat surface's at normal incidence, and the colour is that of its mirror reflection in daylight. They and ε are means over polarisations. The film is free-standing and has that mean ε, and the sunlight is AM1.5G. The sphere is far smaller than the wavelength, and a value for a range is a mean over photon energy. The dip is the lowest clear local minimum from 390 to 750 nm, and its place is only rough.", "The lowest plasmon is taken as the first energy at which ε₁ rises through zero with an ε₂ under 2, or under 5 if that zero is sharp. The strongest peak of energy loss can lie far higher. Over 8 eV ε₁ often grazes zero, so the plasmon can be many eV wide, and another zero could have counted. Its energy hasn't been tested against measurement."], "structure": {"cell": {"a": 9.692, "b": 4.846, "c": 7.053, "beta": 110.46}, "sites": [["Mg", "8f", 0.1957, 0.1362, 0.1424], ["Ir", "4e", 0, 0.8159, 0.25], ["Zn", "8f", 0.081, 0.3298, 0.4404]], "relaxed_in": "r²SCAN", "starting_structure": "a calculated one from the Alexandria database"}, "values": {"unscreened_plasma_energy_of_free_electrons_eV": 4.21, "least_unscreened_plasma_energy_over_polarisations_eV": 3.17, "polarisation_of_plasmon_and_onset": "in the direction in which the crystal conducts best", "lowest_plasmon_eV": 14.68, "interband_onset_eV": null, "reflectance_percent": {"450 nm": 49, "550 nm": 50, "633 nm": 54, "650 nm": 55}, "permittivity_at_633_nm": {"ε1": -2.9, "ε2": 17}, "dip_in_reflectance": {"wavelength_nm": 410, "reflectance_percent": 46}, "interband_ε2": {"0.5 eV": 55, "0.75 eV": 40, "1 eV": 41, "1.25 eV": 32, "1.5 eV": 24, "2 eV": 16, "3 eV": 14, "5 eV": 6.5}, "plasmonic_quality_−ε1/ε2_at_633_nm": 0.17, "colour_CIELAB": {"L*": 77, "a*": 1, "b*": 2, "C*": 2}, "sunlight_absorbed_by_an_opaque_piece_percent": 41, "daylight_through_a_10_nm_film_percent": 28, "width_of_hyperbolic_range_eV": 0.0, "absorption_of_a_small_sphere_in_water_um2_per_um3": {"400 to 700 nm": 16, "700 to 1350 nm": 5.2}, "mean_interband_ε2_from_800_to_2500_nm": 37}, "ground_state": {"method": "r²SCAN", "program": "dft", "energy_above_hull_meV_per_atom": 102, "magnetic_order": "none"}, "notes_on_the_results": {"notes": ["The free electrons' plasma energy is 4.21 eV (4.7 at 16° from c, 4.6 along b and 3.2 at 36° from a). The plasmon is given for light polarised in the direction in which the crystal conducts best. That polarisation's ε₁ first rises through zero at 3.02 eV, but with an ε₂ of 11 that is too damped to count as a plasmon. The lowest zero that is sharp, or has little loss, is the plasmon at 14.68 eV.", "For light polarised in the direction in which the crystal conducts best, the ε₂ of the transitions between bands is already over 1 at 0.3 eV, the lowest energy that is looked at, so no onset is given. A clear window, in which it stays under 1 just above the plasmon, is looked for only where the plasmon lies under 5 eV.", "At 633 nm, by axis, ε is −4.9 + 19i at 16° from c, −4.5 + 18i along b and 0.69 + 14i at 36° from a. Depending on the polarisation, the reflectance runs from 47 to 58%, a contrast of 11 points.", "The absorption of a small sphere of it in water has no strong, clear peak between 0.5 and 5 eV, but rises to 81 μm² per μm³ by 5 eV. The sphere's plasmon needs ε₁ near −3.5 and a small ε₂.", "From 1.89 eV to 3.46 eV, ε₁ is negative for one polarisation and positive for another, and that is the widest of several such stretches. But to count as hyperbolic it has to be larger in size than ε₂ in both, and no such range is 0.05 eV wide. Within that stretch it comes nearest at 2.60 eV, where ε is −5.2 + 13i at 3° from c and 6.8 + 15i nearly perpendicular to the bc plane."]}, "run_times": {"this_property": ["r²SCAN single point with independent-particle optics (10 atoms, 400 k-points, 200-point k-mesh for the optics, 120 bands, k·p interpolation between the k-points): 41 s on 16 vCPUs (Intel Xeon)."]}}